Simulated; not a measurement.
{"formula": "HfZr3O8", "space_group": "I-42m", "property": "point defect", "of": {"defect": "interstitial H"}, "method": {"name": "r²SCAN supercell at one k-point, searched from several starting structures in PBEsol, corrected for its size, and set against HSE06's band edges, with the energies of the states that are stable or nearly so from a larger supercell of 144 atoms", "program": "VASP 6.6.1, with our DFT code for the band edges and the permittivity, and pydefect 0.10.1 for the correction", "known_error": "Hydrogen's levels were 0.07 eV from measured ones on average in eight semiconductors, though in wide gaps it came out deep where a shallow state is also seen; formation energies were 0.5 eV off for Schottky and Frenkel pairs, nearly all in halides, and a like calculation of neutral oxygen vacancies was 0.8 eV off; those tests had no larger supercell."}, "notes": ["Charges from +1 to −1 were calculated, in a supercell of 60 atoms whose images lie 9.6 Å apart. There, at one mean-value k-point, away from Γ, VASP relaxed 17 defect structures with PBEsol, and then, with r²SCAN, the best at each charge that the defect held. A relaxation stops, often at its first step in the second functional, once it is predicted to gain under 4 meV more in the first or 8 meV in the second, and that gain is counted. One that runs out of steps may have up to 50 meV left. The size correction (after Kumagai and Oba) uses a static permittivity of 18 to 86 by axis.", "Only its likeliest places were calculated, so a lower one may have been missed. Only the nearest neighbours are listed, so longer bonds may be left out. HSE06 often makes so wide a gap too narrow, by a few tenths of an eV or, in the widest, by over 2 eV, so levels may lie further from one edge or both than is given, and one just inside the true gap may be missed. The edges' error also passes into the formation energies of charged states, and of those with a shallow or localised carrier.", "The remaining notes are on the crystal's structure and ground state.", "The gap in r²SCAN is typically 20 to 30% too narrow, by our tests."], "values": {"host_band_gap_eV": 5.83, "stable_charges": [1, -1], "transition_levels": [{"charges": "+1/-1", "above_valence_band_eV": 3.97, "below_conduction_band_eV": 1.85}], "formation_energy_with_fermi_level_at_valence_band_top_eV": {"+1": -1.74, "-1": 6.21}, "formation_energy_with_fermi_level_in_mid_gap_eV": 1.17, "growth_for_these_energies": {"favours_the_defect": "most", "chemical_potentials_from_elements_at_0_K_eV": {"H": -0.71}, "in_equilibrium_with": ["H₂ gas at 1000 K and 1 bar"]}}, "structure": {"cell": {"a": 5.084, "c": 10.444}, "sites": [["Hf", "2a", 0, 0, 0], ["Zr", "2b", 0, 0, 0.5], ["Zr", "4d", 0, 0.5, 0.25], ["O", "8i", 0.2487, 0.2487, 0.098], ["O", "8i", 0.2501, 0.2501, 0.8487]], "relaxed_in": "r²SCAN", "starting_structure": "an ordered model of a disordered alloy, made by putting other elements into a structure from the Materials Project or the Crystallography Open Database and relaxing it with the learned potential PET-OMat"}, "ground_state": {"method": "r²SCAN", "program": "our DFT code", "energy_above_hull_meV_per_atom": 32, "magnetic_order": "none"}, "notes_on_the_results": {"notes": ["Aligned by the mean electrostatic potential, HSE06's valence-band top lies 0.71 eV below r²SCAN's, and its conduction-band bottom 0.41 eV above r²SCAN's, whose gap is 4.71 eV with the supercell's settings. These values leave out spin–orbit coupling, which hardly changes the ground state's gap. Unless it is said below, a deep level stays put while those edges move, so its depth changes by that edge's shift.", "With r²SCAN, VASP also relaxed the states that are stable or nearly so in a larger supercell, of 144 atoms whose images lie 12.0 Å apart, and corrected them likewise. That changed their energies by −0.05 eV at +1, −0.01 eV at 0 and −0.09 eV at −1. The results include those changes, while the structures and any other state's energy are the first cell's. Counting from the valence-band top, the first cell alone gave (+1/−1) at 4.00 eV.", "The level (+1/−1) takes more than one electron at once (negative U), and there the charge 0 lies 1.33 eV higher.", "At a charge of +1, it has 1 O at 0.99 Å. At a charge of −1, it has 2 Zr at 2.07 to 2.11 Å and 7 O at 2.18 to 2.48 Å.", "With the Fermi level at the valence-band top, the formation energy is 3.56 eV at a charge of 0. By these runs that charge is never stable.", "H₂ is taken as no richer than at 1000 K and 1 bar, and all else is at 0 K. Steam and hydrogen's other gaseous compounds are counted only as solids at 0 K, so in a crystal that hydrogen reduces easily the true formation energy is higher. With the Fermi level less than 1.74 eV above the valence-band top its energy is below zero, so it would form until it had pushed the Fermi level back."]}, "run_times": {"this_property": ["Our DFT code, HSE06 single point with band energies (12 atoms, 75 k-points, bands at 7 k-points): 78 s on 16 vCPUs (AMD EPYC).", "Our DFT code, r²SCAN single point with band energies (12 atoms, 147 k-points, bands at 4 k-points): 10 s on 4 vCPUs (AMD EPYC).", "Our DFT code, r²SCAN DFPT Γ-point phonons, permittivity and Born charges with their ground state (12 atoms, 75 k-points, 75-point k-mesh for the density and further k-points of its own for the field's response): 21 s on 16 vCPUs (AMD EPYC).", "pydefect, finite-size charge corrections, 25 runs: 2 to 3 s each on 4 vCPUs (AMD EPYC), summing to 56 s.", "Its runs, timed or not, include those on the perfect crystal, and any on an element, but not those behind its hull of competing phases."]}}